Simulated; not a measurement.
{"formula": "Ba2Pd4AuIn3", "space_group": "P-4m2", "property": "optical response and colour of a metal", "method": {"name": "r²SCAN", "program": "dft", "known_error": "In our tests on 21 metals, its reflectance near 633 nm missed the measured one by 4 percentage points in the median, but by 19 to 28 in copper, TiN and AuAl₂, and in an earlier test by 38 in VN."}, "notes": ["The spectrum is that of independent particles, without local fields or spin–orbit coupling. The free electrons' damping isn't calculated, but taken as 0.1 eV. The transitions between bands are smeared by 0.1 eV, and their lifetimes, which would smooth peaks and dips, are left out.", "A reflectance is a flat surface's at normal incidence, and the colour is that of its mirror reflection in daylight. They and ε are means over polarisations. The film is free-standing and has that mean ε, and the sunlight is AM1.5G. The sphere is far smaller than the wavelength, and a value for a range is a mean over photon energy.", "The lowest plasmon is taken as the first energy at which ε₁ rises through zero with an ε₂ under 2, or under 5 if that zero is sharp. The strongest peak of energy loss can lie far higher. Over 8 eV ε₁ often grazes zero, so the plasmon can be many eV wide, and another zero could have counted. Its energy hasn't been tested against measurement."], "structure": {"cell": {"a": 4.776, "c": 10.642}, "sites": [["Ba", "2g", 0, 0.5, 0.2501], ["Pd", "1a", 0, 0, 0], ["Pd", "1b", 0.5, 0.5, 0], ["Pd", "2g", 0, 0.5, 0.631], ["Au", "1c", 0.5, 0.5, 0.5], ["In", "1d", 0, 0, 0.5], ["In", "2g", 0, 0.5, 0.8837]], "relaxed_in": "r²SCAN", "starting_structure": "a calculated one from the Alexandria database"}, "values": {"unscreened_plasma_energy_of_free_electrons_eV": 4.22, "least_unscreened_plasma_energy_over_polarisations_eV": 3.0, "polarisation_of_plasmon_and_onset": "across c", "lowest_plasmon_eV": 9.35, "interband_onset_eV": null, "reflectance_percent": {"450 nm": 46, "550 nm": 52, "633 nm": 64, "650 nm": 63}, "permittivity_at_633_nm": {"ε1": -8.4, "ε2": 12}, "interband_ε2": {"0.5 eV": 55, "0.75 eV": 49, "1 eV": 32, "1.25 eV": 24, "1.5 eV": 16, "2 eV": 10, "3 eV": 7.4, "5 eV": 4.0}, "plasmonic_quality_−ε1/ε2_at_633_nm": 0.73, "colour_CIELAB": {"L*": 79, "a*": 7, "b*": 8, "C*": 11}, "sunlight_absorbed_by_an_opaque_piece_percent": 37, "daylight_through_a_10_nm_film_percent": 42, "width_of_hyperbolic_range_eV": 0.0, "absorption_of_a_small_sphere_in_water_um2_per_um3": {"400 to 700 nm": 29, "700 to 1350 nm": 5.9}, "mean_interband_ε2_from_800_to_2500_nm": 33}, "ground_state": {"method": "r²SCAN", "program": "dft", "energy_above_hull_meV_per_atom": 84, "magnetic_order": "none"}, "notes_on_the_results": {"notes": ["The free electrons' plasma energy is 4.22 eV (4.7 across c and 3.0 along c). The plasmon is given for light polarised across c, where the crystal conducts best. That polarisation's ε₁ first rises through zero at 5.73 eV, but with an ε₂ of 3.0 that is too damped to count as a plasmon. With such a loss a zero counts only if its width is under a fifth of its energy, and this one's width is 1.89 eV. The lowest zero that is sharp, or has little loss, is the plasmon at 9.35 eV.", "For light polarised across c, the ε₂ of the transitions between bands is already over 1 at 0.3 eV, the lowest energy that is looked at, so no onset is given. A clear window, in which it stays under 1 just above the plasmon, is looked for only where the plasmon lies under 5 eV.", "The absorption of a small sphere of it in water has no strong, clear peak between 0.5 and 5 eV, but rises to 81 μm² per μm³ by 5 eV. The sphere's plasmon needs ε₁ near −3.5 and a small ε₂.", "From 7.24 eV to 7.60 eV, ε₁ is negative for one polarisation and positive for another, and that is the widest of several such stretches. But to count as hyperbolic it has to be larger in size than ε₂ in both, and no such range is 0.05 eV wide. Within that stretch it comes nearest at 7.38 eV, where ε is −0.09 + 3.3i across c and 0.09 + 3.3i along c."]}, "run_times": {"this_property": ["r²SCAN single point with independent-particle optics (10 atoms, 256 k-points, 128-point k-mesh for the optics, 177 bands, k·p interpolation between the k-points): 2.4 min on 4 vCPUs (AMD EPYC)."]}}